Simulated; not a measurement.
{"formula": "CsAuSe", "space_group": "Cmcm", "property": "relaxed structure and formation energy", "method": {"name": "r²SCAN+rVV10", "program": "our DFT code", "known_error": "On compounds with a large volume per atom in our tests, it missed measured formation enthalpies by 0.06 eV per atom and volumes by 1.7% on average. Its competing phases and elements may have used one too. Put on one zero, their energies agreed within 0.13 meV per atom in nine of ten, but about one magnetic run in fifty ended in another state."}, "notes": ["A learned potential took the relaxation's first steps, and DFT finished it. No distortion of lower symmetry was looked for, except any that an order of spins or orbitals brings, so the crystal may be unstable against one.", "The values with spin–orbit coupling rest on a further run, with no atom moved. All the others leave it out. In our tests on six compounds, our DFT code and VASP differed by 0.01 eV per atom on average in the coupling's effect on the formation energy.", "The hull is built from a list of measured and predicted phases of these elements, in the same method. Most of those were relaxed by a learned potential and then loosely by DFT, which in a few left the potential's cell as it was.", "In our tests the cohesive energies of 22 transition metals missed by 0.4 eV per atom on average, and a compound carries its elements' errors in proportion.", "The formation energy is relative to bcc Cs, fcc Au and trigonal Se.", "The gap in r²SCAN+rVV10 is typically 20 to 30% too narrow, by our tests.", "With spin–orbit coupling a gap in r²SCAN+rVV10 is usually too narrow, so it needn't be nearer the real one than the gap without."], "structure": {"cell": {"a": 7.095, "b": 8.64, "c": 6.821}, "sites": [["Cs", "4c", 0, 0.3722, 0.25], ["Au", "4a", 0, 0, 0], ["Se", "4c", 0, 0.799, 0.25]], "relaxed_in": "r²SCAN+rVV10", "before_relaxation": {"source": "a measured one from the Crystallography Open Database", "space_group": "Cmcm", "cell": {"a": 7.165, "b": 8.625, "c": 6.862}, "sites": [["Cs", "4c", 0, 0.3721, 0.25], ["Au", "4a", 0, 0, 0], ["Se", "4c", 0, 0.8036, 0.25]]}}, "values": {"formation_energy_eV_per_atom": -0.857, "energy_above_hull_meV_per_atom": 0, "cohesive_energy_eV_per_atom": 3.29, "band_gap_eV": 2.03, "gap_is_direct": false, "least_direct_gap_eV": 2.3, "density_g_per_cm3": 6.49, "volume_Å3_per_atom": 34.85, "magnetic_order": "none", "formation_energy_with_spin_orbit_eV_per_atom": -0.842, "band_gap_with_spin_orbit_eV": 1.92, "least_direct_gap_with_spin_orbit_eV": 2.2, "dimensions_of_bonding": 3, "is_polar": false, "nearest_neighbours_Å": {"Au–Se": 2.43, "Cs–Se": 3.6}, "neighbours": {"Cs": "5 Se (2 at 3.60, 1 at 3.69 and 2 at 3.72 Å) and 2 Au at 3.64 Å", "Au": "2 Se at 2.43 Å (180° apart)", "Se": "2 Au at 2.43 Å (89° apart) and 5 Cs (2 at 3.60, 1 at 3.69 and 2 at 3.72 Å) [distorted SeAu₂Cs₅ pentagonal bipyramid]"}, "shortest_distances_of_other_pairs_Å": {"Au–Au": 3.41}, "lowest_mixture_of_other_formulas": [{"formula": "Cs4Au6Se5", "space_group": "P31m", "share_of_atoms": 0.714, "formation_energy_eV_per_atom": -0.702, "structure_is_by_analogy": true}, {"formula": "Cs3AuSe2", "space_group": "R-3c", "share_of_atoms": 0.286, "formation_energy_eV_per_atom": -1.122, "structure_is_by_analogy": true}], "energy_above_that_mixture_meV_per_atom": -35}, "measured": ["Measured at an unlisted temperature: a = 7.165 Å, b = 8.625 Å and c = 6.862 Å (Bronger and Kathage, Journal of Alloys and Compounds, 1992; COD 1510104). The relaxed volume is 1.4% smaller. In the measured cell, the relaxed fractional coordinates put every atom within 0.04 Å of its measured place.", "Measured: volume 35.34 Å³/atom (diffraction)."], "notes_on_the_results": {"notes": ["Learned potentials relaxed some other structures of this formula and put them higher, and DFT didn't calculate them, so one may still be lower. The nearest is in space group Pmma, and is estimated to lie about 20 meV per atom higher.", "The relaxed crystal is itself among the listed phases, one from the Materials Project, and the Materials Project or the COD lists a sample in its space group.", "No moments survive from a start with parallel spins.", "The band gap is indirect, from the zone-boundary point k = (0, 1, 0) to a point near k = (0, 0.17, 0). The least direct gap lies at the zone-boundary point k = (0, 1, 0). Here k is in the reciprocal axes of the conventional cell."]}, "run_times": {"relaxation_and_ground_state": ["Our DFT code, r²SCAN+rVV10 single point, 3 runs (6 atoms): from 8 s (32 k-points) to 13 s (192 k-points) on 4 vCPUs (AMD EPYC), summing to 32 s.", "Our DFT code, r²SCAN+rVV10 relaxation (6 atoms, 48 k-points, 7 steps): 13 s on 4 vCPUs (AMD EPYC).", "Our DFT code, r²SCAN+rVV10 single point with band energies, 2 runs (6 atoms, 48 k-points): 8 s (bands at 13 k-points) and 14 s (bands at 70 k-points) on 4 vCPUs (AMD EPYC).", "Our DFT code, r²SCAN+rVV10+SOC single point with band energies (6 atoms, 32 k-points, bands at 12 k-points): 18 s on 4 vCPUs (AMD EPYC).", "Our DFT code, r²SCAN+rVV10+SOC single point with band energies (6 atoms, 32 k-points, with a search for the band edges over many further k-points): 8 s on 16 vCPUs (AMD EPYC).", "Together these used 7.8 vCPU-minutes."]}}